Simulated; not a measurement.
{"formula": "Ba2ZnRuO6", "space_group": "Fm-3m", "property": "optical response and colour of a metal", "method": {"name": "r²SCAN", "program": "dft", "known_error": "In our tests on 21 metals, its reflectance near 633 nm missed the measured one by 4 percentage points in the median, but by 19 to 28 in copper, TiN and AuAl₂, and in an earlier test by 38 in VN."}, "notes": ["The spectrum is that of independent particles, without local fields or spin–orbit coupling. The free electrons' damping isn't calculated, but taken as 0.1 eV. The transitions between bands are smeared by 0.1 eV, and their lifetimes, which would smooth peaks and dips, are left out.", "A reflectance is a flat surface's at normal incidence, and the colour is that of its mirror reflection in daylight. They and ε are means over polarisations. The film is free-standing and has that mean ε, and the sunlight is AM1.5G. The sphere is far smaller than the wavelength, and a value for a range is a mean over photon energy. The dip is the lowest clear local minimum from 390 to 750 nm, and its place is only rough.", "These are the figures of the magnetic order that is given, and can change much with that order. The plasma energy and colour can be far off if the moments are false.", "The lowest plasmon is taken as the first energy at which ε₁ rises through zero with an ε₂ under 2, or under 5 if that zero is sharp. The strongest peak of energy loss can lie far higher.", "The remaining notes are on the crystal's structure and ground state.", "Without a U, r²SCAN can turn an insulating oxide or halide with moments into a metal.", "r²SCAN can give a metal moments that are too large, or that the real one lacks, and can choose the wrong order."], "caution": "The crystal's structure or ground state is in some doubt; see the notes after the results.", "structure": {"cell": {"a": 8.068}, "sites": [["Ba", "8c", 0.25, 0.25, 0.25], ["Zn", "4a", 0, 0, 0], ["Ru", "4b", 0.5, 0.5, 0.5], ["O", "24e", 0.261, 0, 0]], "relaxed_in": "r²SCAN", "starting_structure": "a calculated one from the Alexandria database"}, "values": {"unscreened_plasma_energy_of_free_electrons_eV": 1.31, "lowest_plasmon_eV": 0.65, "interband_onset_eV": null, "width_of_clear_window_above_plasmon_eV": 0.88, "reflectance_percent": {"450 nm": 26, "550 nm": 24, "633 nm": 34, "650 nm": 34}, "permittivity_at_633_nm": {"ε1": 8.2, "ε2": 8.6}, "dip_in_reflectance": {"wavelength_nm": 510, "reflectance_percent": 21}, "interband_ε2": {"0.5 eV": 1.4, "0.75 eV": 0.18, "1 eV": 0.6, "1.25 eV": 0.64, "1.5 eV": 0.94, "2 eV": 8.6, "3 eV": 6.1, "5 eV": 4.9}, "colour_CIELAB": {"L*": 58, "a*": 12, "b*": 1, "C*": 12}, "sunlight_absorbed_by_an_opaque_piece_percent": 75, "daylight_through_a_10_nm_film_percent": 57, "absorption_of_a_small_sphere_in_water_um2_per_um3": {"400 to 700 nm": 14, "700 to 1350 nm": 1.2}, "mean_interband_ε2_from_800_to_2500_nm": 0.6}, "ground_state": {"method": "r²SCAN", "program": "dft", "energy_above_hull_meV_per_atom": 12, "magnetic_order": "ferromagnetic"}, "notes_on_the_results": {"notes": ["With the transitions between bands, the lowest plasmon lies at 0.65 eV, where the mean ε₁ rises through zero and ε₂, with the free electrons' part, is 0.98.", "Up to 8 eV, the mean ε₂ of the transitions between bands has local peaks of 8.6 at 2.0 eV, 6.4 at 2.9 eV and 5.5 at 4.8 eV. It is already over 1 at 0.3 eV, the lowest energy that is looked at, so no onset is given. But it falls under 1 higher up. Counting only energies below 5 eV, it stays there longest from 0.54 eV, and that stretch ends at 1.53 eV. It stays under 1 from the plasmon up to 1.53 eV, which is a clear window of 0.88 eV.", "Between 0.5 and 5 eV, a small sphere of it in water absorbs with its most prominent peak at 0.55 eV, where its cross-section for each volume is 30 μm² per μm³ and ε is −3.3 + 1.9i. The sphere's plasmon needs ε₁ near −3.5 and a small ε₂.", "The remaining notes are on the crystal's structure and ground state.", "The Ru ions lie on a symmetry axis and, by a rough count from the net moment, may have their d level partly filled. Uniform strains that split it led to no clearly lower state, but no run started from a Jahn–Teller distortion that alternates from ion to ion. So r²SCAN could have missed a gap that needs such a distortion, or an order of the orbitals or charges.", "The ground state leaves out spin–orbit coupling, which is strong on Ru, and can change or remove the moments, and with them the order and any gap."]}, "run_times": {"this_property": ["r²SCAN single point with independent-particle optics (10 atoms, 864 k-points, 101 bands, k·p interpolation between the k-points, spin-polarised): 61 s on 4 vCPUs (AMD EPYC)."]}}